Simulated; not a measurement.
{"formula": "LaAg4Zn2", "space_group": "I4/mmm", "property": "optical response and colour of a metal", "method": {"name": "r²SCAN", "program": "dft", "known_error": "In our tests on 21 metals, its reflectance near 633 nm missed the measured one by 4 percentage points in the median, but by 19 to 28 in copper, TiN and AuAl₂, and in an earlier test by 38 in VN."}, "notes": ["The spectrum is that of independent particles, without local fields or spin–orbit coupling. The free electrons' damping isn't calculated, but taken as 0.1 eV. The transitions between bands are smeared by 0.1 eV, and their lifetimes, which would smooth peaks and dips, are left out.", "A reflectance is a flat surface's at normal incidence, and the colour is that of its mirror reflection in daylight. They and ε are means over polarisations. The film is free-standing and has that mean ε, and the sunlight is AM1.5G. The sphere is far smaller than the wavelength, and a value for a range is a mean over photon energy. The dip is the lowest clear local minimum from 390 to 750 nm, and its place is only rough.", "r²SCAN puts the filled d bands of Ag too high, so any transitions from them begin too low, in a true metal by some tenths of an eV. r²SCAN misplaces the f levels of La, so the transitions from or to them are unreliable.", "The lowest plasmon is taken as the first energy at which ε₁ rises through zero with an ε₂ under 2, or under 5 if that zero is sharp. The strongest peak of energy loss can lie far higher. Over 8 eV ε₁ often grazes zero, so the plasmon can be many eV wide, and another zero could have counted. Its energy hasn't been tested against measurement."], "structure": {"cell": {"a": 7.055, "c": 5.359}, "sites": [["La", "2a", 0, 0, 0], ["Ag", "8h", 0.3046, 0.3046, 0], ["Zn", "4d", 0, 0.5, 0.25]], "relaxed_in": "r²SCAN", "starting_structure": "a calculated one from the Alexandria database"}, "values": {"unscreened_plasma_energy_of_free_electrons_eV": 4.95, "least_unscreened_plasma_energy_over_polarisations_eV": 4.76, "polarisation_of_plasmon_and_onset": "along c", "lowest_plasmon_eV": 10.14, "interband_onset_eV": null, "reflectance_percent": {"450 nm": 56, "550 nm": 65, "633 nm": 65, "650 nm": 63}, "permittivity_at_633_nm": {"ε1": -9.2, "ε2": 23}, "dip_in_reflectance": {"wavelength_nm": 680, "reflectance_percent": 62}, "interband_ε2": {"0.5 eV": 65, "0.75 eV": 41, "1 eV": 34, "1.25 eV": 28, "1.5 eV": 26, "2 eV": 22, "3 eV": 9.0, "5 eV": 6.0}, "plasmonic_quality_−ε1/ε2_at_633_nm": 0.4, "colour_CIELAB": {"L*": 84, "a*": -1, "b*": 8, "C*": 8}, "sunlight_absorbed_by_an_opaque_piece_percent": 34, "daylight_through_a_10_nm_film_percent": 26, "width_of_hyperbolic_range_eV": 0.0, "absorption_of_a_small_sphere_in_water_um2_per_um3": {"400 to 700 nm": 21, "700 to 1350 nm": 5.0}, "mean_interband_ε2_from_800_to_2500_nm": 36}, "ground_state": {"method": "r²SCAN", "program": "dft", "energy_above_hull_meV_per_atom": 27, "magnetic_order": "none"}, "notes_on_the_results": {"notes": ["The free electrons' plasma energy is 4.95 eV (4.8 across c and 5.3 along c). The plasmon is given for light polarised along c, where the crystal conducts best. With the transitions between bands, the lowest plasmon lies at 10.14 eV, where that polarisation's ε₁ rises through zero and ε₂, with the free electrons' part, is 1.2.", "For light polarised along c, the ε₂ of the transitions between bands is already over 1 at 0.3 eV, the lowest energy that is looked at, so no onset is given. A clear window, in which it stays under 1 just above the plasmon, is looked for only where the plasmon lies under 5 eV.", "The absorption of a small sphere of it in water has no strong, clear peak between 0.5 and 5 eV, but rises to 86 μm² per μm³ by 5 eV. The sphere's plasmon needs ε₁ near −3.5 and a small ε₂."]}, "run_times": {"this_property": ["r²SCAN single point with independent-particle optics (7 atoms, 8×8×8 k-mesh, 110 bands, k·p interpolation between the k-points): 83 s on 4 vCPUs (AMD EPYC)."]}}